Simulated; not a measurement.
{"title": "A matched pair for the selective deposition of Mo: MoCl₅, with BuPO₃H₂ as the inhibitor, on Mo(110) and on TiO₂", "precursor": "MoCl₅ [molybdenum pentachloride]", "inhibitor": "BuPO₃H₂ [butylphosphonic acid]", "co-reactant": "H₂ [hydrogen]", "series": ["Selective deposition: MoCl₅ [molybdenum pentachloride], after each inhibitor, on two surfaces. The first is bare Mo(110), and the second is amorphous TiO₂ with 4.1 OH per nm²", "Selective deposition: MoCl₅ [molybdenum pentachloride], after BuPO₃H₂ [butylphosphonic acid], on two surfaces. The first is bare Mo(110), and the second is each member in turn"], "method": "Plane-wave PAW DFT, on periodic slabs. Learned potentials quenched any glass and proposed the poses and paths, and r²SCAN+rVV10 refined the lowest, so it gives the structures, bond lengths and charges. The other functionals' energies are single points on those structures, with hybrids only where the slab has a gap. A lower pose or path may exist, and only a few sorts of first reaction were searched. On a layer those were up to three sorts at what is left of the surface, and one attack on the inhibitor.", "known_errors": "Such calculations failed our test of whether they predict a measured selectivity. A kinetic rule, which we fixed beforehand, turned their energies into a call of growth on one surface, on the other, or with no selectivity. It was right for 22 of 50 published cases (44%), where always saying “no selectivity” is right for 25. Of the 25 selective cases it got 6 and had 3 backwards, and it called 9 of the other 25 selective. Where all the functionals agreed it was right for 19 of 38. On 24 further cases it got 11, as does that same guess. This tests the slabs, the energies and that rule together, and says nothing of any one energy's accuracy. The simpler comparisons of rates that are given here weren't tested themselves, and neither they nor the methods' agreement should be read as a forecast of whether or where a film grows. Each surface is one small, ideal patch, which is taken to stay as it is. A rate is that of the most reactive site that was found, however scarce, so a face with few such sites can seem as reactive as one with many. Steps, grain boundaries, dirt, later reactions, the precursor's decomposition in the gas and the growth of nuclei are left out, so a ratio of first steps' rates isn't a film's selectivity. This method's transition states missed our check against measurements: r²SCAN+rVV10 put 18 of 19, mostly of small molecules on silicon and metals, lower against the gas than experiments do, and was off by 0.38 eV on average (76% of their mean size, or 3.7 decades in a rate at 250 °C), and rev-vdW-DF2 by 0.30 eV (59%). A second check judged r²SCAN+rVV10's mean errors by pass marks that we fixed beforehand. Its measurements are mostly of small molecules, and its desorptions mostly of weakly bound ones, near 200 K. The 55 free-energy barriers to desorption from metals were 22% off, mostly too high, which passes, but is no better than guessing one value for all (rev-vdW-DF2 was 30% off, mostly too low, and misses). Without Au and Ag r²SCAN+rVV10's error is 32%, which would miss. The 31 on bare oxides and graphite were 18% off, which passes (rev-vdW-DF2 was 29% off, and misses). The 20 prefactors of desorption were 1.5 decades off, mostly too high, which only just passes, but is no better than guessing one value for all. The 16 free-energy barriers to a first reaction on metals were 26% off, mostly too low, which misses (rev-vdW-DF2 was 26% off, mostly too low, and misses). The 14 free-energy barriers to a layer's decomposition on metals were 51% off, mostly too high, which misses, and is no better than guessing one value for all (rev-vdW-DF2 was 50% off, and misses). The worst was four times too high, in a perfect layer that left its fragments no free site, and 3 more layers gave no value. The 10 chances that a precursor reacts at a collision were 4.2 decades off, too high in 8, which misses, and is no better than guessing one value for all (rev-vdW-DF2 was 4.0 decades off, too high in 8, and misses). About half of those references are our estimates from the dose that saturates a face, whereas the calculation is for its best site. The 12 chances that H₂ or CH₄ reacts at a collision with a metal were 1.6 decades off, too high in 12, which passes (rev-vdW-DF2 was 1.0 decades off, too high in 10, and passes). The 43 full layers' densities were 27% off, which misses. On metals the outcome was right for 42 of 43 molecules that react on heating, and 18 of 27 that leave whole, which misses. Another 5 of its slowest cases hadn't ended. No rate was checked for a precursor of Mo, Ru or Hf, on a native oxide, or for any precursor on a layer.", "definitions": "Energies are electronic ones, in eV, with no zero-point term. A binding energy, a top and a reaction energy count from the surface and the molecule apart, and are negative where they lie lower. A reaction's top is its highest saddle, or what stands in for one, and its products may lie higher still. Its barrier is that top above the whole molecule's bound state, as it's given. No barrier was searched between that state and the gas or a path's start, so the desorption barrier is taken as the binding's size. A reaction's values are those of the site where its path was followed, and its product may lie lower at another. A table of the fastest reaction's rates takes each method's own fastest at each temperature. But on a layer each reaction's way in from the gas was followed too, and gives the top where it's the harder step. A layer's loss counts from the intact layer, with any co-reactant apart. It's that of one of the better-held molecules, so a weaker one may go sooner, and the last ones later. A method that has no value for it is given r²SCAN+rVV10's in the fates. Those and the uptakes are a freshly dosed layer's, before any co-reactant. A star marks what is bound to the surface, and ·H a molecule or ligand that has taken up a hydrogen.", "rates": {"about": "Rates are by transition-state theory, from each named method's energies on r²SCAN+rVV10's structures, with a value for each temperature. The spread is the range of the methods' logarithms. rev-vdW-DF2 and optB88-vdW are close kin, so their agreement shows little. Gases are ideal, with their translation, rigid rotation, symmetry number and spin. Calculated vibrations are r²SCAN+rVV10's harmonic ones, of the whole molecule and of the surface's light atoms that it engages. A small imaginary one counts as real, and any under 50 cm⁻¹ is raised to that. Vibrations from the clean face are r²SCAN+rVV10's harmonic ones for the same sort of state without the inhibitor, so they leave out any entropy that crowding takes. Estimated vibrations come from a rule of ours, which turns a gas's rigid motions into soft vibrations and is fitted to calculated ones, so their prefactors are only typical ones. On 919 calculated states, most of them outside that fit, it misses the free energy's thermal part by 12% on average (about 13-fold in a rate at 280 °C), and by far more with bulky ligands, so it's shifted to match a like calculated state where there is one. Every site is taken to cover 0.2 nm², to match the calculated one, to ignore its neighbours and to trap each molecule that strikes it while it's empty. Desorption follows from that by detailed balance. “At once” marks a constant over kT/h, about 10¹³ s⁻¹, where this theory fails and no spread is given. A reaction's rate is how fast an unreacted site is converted for good, if that were its only reaction. A product can fall back until its by-product leaves, or until a further step uses it up, which is assumed to take a second. Only the time that a site spends unreacted is counted, so a rate can exceed that step's. A reaction with no barrier, whose product lies below the bound molecule, is taken straight from the gas, with no wait as that molecule, so its rate is an upper limit. A layer's group that leaves as a molecule counts as lost only once it's in the gas. An H atom that splits off an arriving molecule on a metal is assumed not to return. The rate includes the wait for a molecule, so it can't exceed the collisions, and methods that all reach that limit may still differ on the barrier. Tunnelling, other conformers and a weakly bound molecule's free gliding are left out, so the spread isn't the whole error. These are single steps on an ideal face, and not rates of growth.", "celsius": [250, 400, 550], "pressures_Pa": {"precursor": 10, "inhibitor": 100, "co-reactant": 100}}, "surfaces": {"Mo(110)": {"is": "bare Mo(110)", "work_function_eV": {"r²SCAN+rVV10": 4.74}}, "TiO₂": {"is": "amorphous TiO₂ with 4.1 OH per nm²", "note": "This is one patch of 1.5 nm² of one glass, whose sites differ from each other and from other patches'. It has a hollow about 5 Å deep. In r²SCAN+rVV10 its three water molecules gain 1.35, 1.05 and 0.44 eV in turn, so the last is too weakly bound to stay even in moist air, and the second would probably desorb in a hot, dry reactor.", "slab's_band_edges_from_the_vacuum_eV": {"r²SCAN+rVV10": {"highest_filled": -7.82, "lowest_empty": -4.6}, "HSE06-D3(BJ)": {"highest_filled": -8.55, "lowest_empty": -4.15}}}}, "precursor_on_the_clean_surfaces": {"Mo(110)": {"doubts": ["Some of these results are doubtful; see the notes after them."], "whole_molecule": {"held_by": "4 bonds between its Mo and the face's Mo and 8 bonds between its Cl and the face's Mo", "shortest_distances_Å": {"its Mo to the face's Mo": 2.58, "its Cl to the face's Mo": 2.41}, "its_most_stretched_bond": "Mo–Cl, by 16%", "bader_charge_of_the_bound_molecule_e": -1.8, "binding_energy_eV": {"r²SCAN+rVV10": -6.78, "rev-vdW-DF2": -6.31, "optB88-vdW": -6.23, "spread": "0.55 eV (8%)"}, "vibrations": "calculated", "desorption": {"log10_prefactor_per_second_at_400_C": 17.4, "log10_rate_constant_per_second": {"r²SCAN+rVV10": [-46.6, -32.3, -23.3], "rev-vdW-DF2": [-42.0, -28.8, -20.4], "optB88-vdW": [-41.3, -28.2, -19.9], "spread": [5.3, 4.1, 3.4]}}}, "fastest_reaction_by_r²SCAN+rVV10_at_400_C": {"equation": "MoCl₅ → MoCl₄* + Cl*", "doubts": ["Some of these results are doubtful; see the notes after them."], "sort": "scission of its Mo–Cl bond", "bader_charge_of_the_gas's_atoms_at_its_end_e": -2.19, "reaction_energy_eV": {"r²SCAN+rVV10": -7.56, "rev-vdW-DF2": -6.98, "optB88-vdW": -6.85, "spread": "0.71 eV (9%)"}, "vibrations": "calculated", "notes_on_the_results": {"doubts": ["No barrier was found on the path to its product, so its rate is an upper limit."]}}, "notes_on_the_results": {"doubts": ["The search for poses also met a reacted state (MoCl₅ → MoCl₃* + Cl* + Cl*) at about -7.7 eV in r²SCAN+rVV10, below the bound molecule and every product on the surface that is given. No path to it is given, so the molecule may be held more firmly than these values and rates suggest."]}}, "TiO₂": {"doubts": ["Some of these results are doubtful; see the notes after them."], "whole_molecule": {"held_by": "1 bond between its Mo and the face's O, 2 bonds between its Cl and the face's Ti and 1 hydrogen bond between its Cl and the face's H", "shortest_distances_Å": {"its Mo to the face's O": 1.76, "its Cl to the face's Ti": 2.46, "its Cl to the face's H": 2.37}, "its_most_stretched_bond": "Mo–Cl, by 19%", "bader_charge_of_the_bound_molecule_e": -0.45, "binding_energy_eV": {"r²SCAN+rVV10": -1.52, "rev-vdW-DF2": -1.21, "optB88-vdW": -1.39, "HSE06-D3(BJ)": -1.62, "spread": "0.41 eV (27%)"}, "vibrations": "calculated", "desorption": {"log10_prefactor_per_second_at_400_C": 18.1, "log10_rate_constant_per_second": {"r²SCAN+rVV10": [4.8, 7.8, 9.6], "rev-vdW-DF2": [7.8, 10.1, 11.5], "optB88-vdW": [6.0, 8.7, 10.4], "HSE06-D3(BJ)": [3.8, 7.0, 9.0], "spread": [4.0, 3.1, 2.5]}}}, "fastest_reaction_by_r²SCAN+rVV10_at_400_C": {"equation": "O–H* + MoCl₅ → O–MoCl₄* + HCl", "sort": "exchange of its Cl with the face's O–H", "lengths_at_its_top_Å": {"O–H, parting": 1.07, "H–Cl, forming": 1.72, "Mo–O, forming": 1.89}, "reaction_energy_with_the_by_product_in_the_gas_eV": {"r²SCAN+rVV10": -1.39, "rev-vdW-DF2": -1.15, "optB88-vdW": -1.32, "HSE06-D3(BJ)": -1.6, "spread": "0.45 eV (32%)"}, "desorption_barrier_of_the_by_product_eV": {"r²SCAN+rVV10": 0.44, "rev-vdW-DF2": 0.35, "optB88-vdW": 0.41, "HSE06-D3(BJ)": 0.4, "spread": "0.09 eV (20%)"}, "vibrations": "calculated and estimated"}, "other_reactions": [{"equation": "MoCl₅ → MoCl₄* + Cl*, with one of the face's O pulled off it and onto the Mo", "r²SCAN+rVV10": {"reaction_energy_eV": -2.03}, "notes_on_the_results": {"doubts": ["At 400 °C its product mostly falls back."]}}], "notes_on_the_results": {"doubts": ["One of the face's protons moved to, or well towards, another atom under the bound molecule. The binding includes that, and no barrier to it was searched for.", "D3's coefficients for Mo switch near these structures, by a step of about 0.08 eV for each such atom, so HSE06-D3(BJ)'s values are less sure."]}}}, "inhibitor_on_the_clean_surfaces": {"Mo(110)": {"whole_molecule": {"held_by": "2 bonds between its O and the face's Mo", "shortest_distances_Å": {"its O to the face's Mo": 2.25}, "its_most_stretched_bond": "P–O, by 4%", "bader_charge_of_the_bound_molecule_e": -0.18, "binding_energy_eV": {"r²SCAN+rVV10": -2.02, "rev-vdW-DF2": -1.75, "optB88-vdW": -1.84, "spread": "0.27 eV (13%)"}, "vibrations": "calculated", "desorption": {"log10_prefactor_per_second_at_400_C": 18.7, "log10_rate_constant_per_second": {"r²SCAN+rVV10": [-0.3, 3.9, 6.6], "rev-vdW-DF2": [2.2, 5.9, 8.2], "optB88-vdW": [1.3, 5.2, 7.7], "spread": [2.5, 2.0, 1.6]}}}, "fastest_reaction_by_r²SCAN+rVV10_at_400_C": {"equation": "BuPO₃H₂ → O₂P(OH)Bu* + H*, by O–H scission", "doubts": ["Some of these results are doubtful; see the notes after them."], "sort": "scission of its O–H bond", "lengths_at_its_top_Å": {"O–H, parting": 1.22}, "bader_charge_of_the_gas's_atoms_at_its_end_e": -1.27, "reaction_energy_eV": {"r²SCAN+rVV10": -3.9, "rev-vdW-DF2": -3.47, "optB88-vdW": -3.57, "spread": "0.43 eV (11%)"}, "vibrations": "calculated", "log10_prefactor_per_second_at_400_C": 12.9, "notes_on_the_results": {"doubts": ["Its reaction energy is that of a lower form of the product, to which no way was calculated."]}}, "other_reactions": [{"equation": "BuPO₃H₂ → C₄H₁₀O₃P* + H*, by C–H scission", "doubts": ["Some of these results are doubtful; see the notes after them."], "r²SCAN+rVV10": {"reaction_energy_eV": -2.58}, "notes_on_the_results": {"doubts": ["Its reaction energy is that of a lower form of the product, to which no way was calculated."]}}, {"equation": "BuPO₃H₂ → PC₄H₁₁O₂* + O*", "doubts": ["Some of these results are doubtful; see the notes after them."], "r²SCAN+rVV10": {"reaction_energy_eV": -3.51}, "notes_on_the_results": {"doubts": ["Its reaction energy is that of a lower form of the product, to which no way was calculated."]}}]}, "TiO₂": {"whole_molecule": {"held_by": "1 bond between its O and the face's Ti and 2 hydrogen bonds between its H and the face's O", "shortest_distances_Å": {"its O to the face's Ti": 2.06, "its H to the face's O": 1.65}, "its_most_stretched_bond": "O–H, by 4%", "bader_charge_of_the_bound_molecule_e": 0.05, "binding_energy_eV": {"r²SCAN+rVV10": -2.2, "rev-vdW-DF2": -1.96, "optB88-vdW": -2.23, "HSE06-D3(BJ)": -2.33, "ωB97M-V": -2.18, "spread": "0.37 eV (17%)"}, "vibrations": "calculated", "desorption": {"log10_prefactor_per_second_at_400_C": 20.9, "log10_rate_constant_per_second": {"r²SCAN+rVV10": [0.7, 5.2, 8.1], "rev-vdW-DF2": [3.0, 7.0, 9.6], "optB88-vdW": [0.4, 5.0, 7.9], "HSE06-D3(BJ)": [-0.5, 4.3, 7.3], "ωB97M-V": [0.9, 5.4, 8.2], "spread": [3.5, 2.7, 2.3]}}}, "fastest_reaction_by_r²SCAN+rVV10_at_400_C": {"equation": "OH* + BuPO₃H₂ → O₂P(OH)Bu* + H₂O (one of its paths)", "sort": "condensation of its O–H with the face's O–H group", "lengths_at_its_top_Å": {"O–H, parting": 1.12, "H–O, forming": 1.3, "Ti–O, forming": 2.46}, "reaction_energy_with_the_by_product_in_the_gas_eV": {"r²SCAN+rVV10": -1.29, "rev-vdW-DF2": -1.11, "optB88-vdW": -1.35, "HSE06-D3(BJ)": -1.38, "ωB97M-V": -1.29, "spread": "0.27 eV (21%)"}, "desorption_barrier_of_the_by_product_eV": {"r²SCAN+rVV10": 1.11, "rev-vdW-DF2": 0.95, "optB88-vdW": 1.01, "HSE06-D3(BJ)": 1.05, "ωB97M-V": 1.1, "spread": "0.16 eV (14%)"}, "vibrations": "calculated and estimated", "log10_prefactor_per_second_at_400_C": 12.8}, "other_reactions": [{"equation": "BuPO₃H₂ → O₂P(OH)Bu* + H*, by O–H scission", "r²SCAN+rVV10": {"reaction_energy_eV": -2.41}, "notes_on_the_results": {"doubts": ["At 400 °C its product mostly falls back."]}}, {"equation": "OH* + BuPO₃H₂ → O₂P(OH)Bu* + H₂O (one of its paths)", "r²SCAN+rVV10": {"reaction_energy_with_the_by_product_in_the_gas_eV": -1.49}, "notes_on_the_results": {"doubts": ["No barrier was found.", "Bonds other than its own changed too, and the energies include that."]}}]}}, "inhibitor_layers": {"Mo(110)": {"form": "a layer of PC₄H₁₀O₃ from BuPO₃H₂, held by O–Mo bonds (BuPO₃H₂ → PC₄H₁₀O₃* + ½ H₂)", "doubts": ["Some of these results are doubtful; see the notes after them."], "height_Å": 8.9, "bonds_to_the_face": {"O–Mo": {"for_each_molecule": 2.8, "mean_Å": 2.26}}, "share_of_the_face_hidden_from_above": 1.0, "widest_opening_from_above_Å": 0.0, "widest_opening_with_one_missing_Å": 0.2, "energy_of_adding_the_first_eV": {"r²SCAN+rVV10": -3.11, "rev-vdW-DF2": -2.81, "optB88-vdW": -2.94, "spread": "0.30 eV (10%)"}, "loss_by_heat": {"equation": "2 PC₄H₁₀O₃* → PC₄H₁₀O₂* + PC₄H₉O₃* + HO*", "doubts": ["An acid's layer on a metal may also decompose by C–H scission, which wasn't searched, and so may go far sooner than this.", "Some of these results are doubtful; see the notes after them."], "reaction_energy_eV": {"r²SCAN+rVV10": 0.24, "rev-vdW-DF2": 0.19, "optB88-vdW": 0.3, "spread": "0.11 eV (46%)"}, "vibrations": "calculated and estimated", "log10_rate_of_crossing_its_top_per_molecule_per_second": {"r²SCAN+rVV10": [-1.7, 1.7, 3.8], "rev-vdW-DF2": [-0.3, 2.8, 4.7], "optB88-vdW": [-2.1, 1.4, 3.6], "spread": [1.8, 1.4, 1.1]}, "notes_on_the_results": {"doubts": ["By r²SCAN+rVV10 at 400 °C its product mostly falls back, so its rate of crossing is an upper limit on its decomposing by this path.", "In 2 PC₄H₁₀O₃* → PC₄H₁₀O₂* + PC₄H₉O₃* + HO* nothing was followed to the gas. Its products lie where the path ended, which may be far above their lowest places. So the molecule may decompose nearly as fast as it crosses that top.", "No result was reached for P–C scission, which might be fast."]}}, "loss_by_H₂": {"equation": "C₄H₁₀O₃P* + H₂ → BuPO₃H₂ + H*", "doubts": ["Some of these results are doubtful; see the notes after them."], "reaction_energy_with_the_by_product_in_the_gas_eV": {"r²SCAN+rVV10": 1.15, "rev-vdW-DF2": 0.74, "optB88-vdW": 1.12, "spread": "0.41 eV (36%)"}, "vibrations": "calculated", "log10_rate_per_molecule_per_second": {"r²SCAN+rVV10": [-6.6, -4.2, -2.8], "rev-vdW-DF2": [-7.2, -4.7, -3.2], "optB88-vdW": [-8.3, -5.5, -3.8], "spread": [1.7, 1.3, 1.0]}, "notes_on_the_results": {"doubts": ["Another proposed path, which might be lower, came to nothing in DFT.", "A stretch of its way has no located saddle, and a higher one may lie there.", "This is of H₂'s binding. No bound state of the whole molecule was found.", "The layer is crowded, in that its weakest molecule gains 1.9 eV less than a lone one in r²SCAN+rVV10. Any one molecule's loss can relieve that, so a fast loss may only thin the layer."]}}, "notes_on_the_results": {"doubts": ["The program warned of the cell with 10 molecules (density in vacuum)."]}}, "TiO₂": {"form": "a layer of PC₄H₁₀O₃ from BuPO₃H₂, held by O–Ti bonds, in place of some of the face's OH (BuPO₃H₂ + OH* → PC₄H₁₀O₃* + H₂O)", "molecules_in_the_cell": 5, "molecules_per_nm2": 3.4, "height_Å": 4.4, "bonds_to_the_face": {"O–Ti": {"for_each_molecule": 2.0, "mean_Å": 2.09}}, "hydrogen_bonds": {"its O–H to the face's O": {"for_each_molecule": 0.2, "mean_Å": 2.18}}, "share_of_the_face_hidden_from_above": 0.94, "widest_opening_from_above_Å": 1.8, "widest_opening_with_one_missing_Å": 2.3, "face's_protons_left_in_the_cell": {"O–H": 1}, "energy_of_adding_the_first_eV": {"r²SCAN+rVV10": -1.54, "rev-vdW-DF2": -1.34, "optB88-vdW": -1.51, "HSE06-D3(BJ)": -1.65, "ωB97M-V": -1.59, "spread": "0.31 eV (20%)"}, "loss_by_heat": {"equation": "BuPO₃H₂* → BuPO₃H₂", "doubts": ["Its energy is taken to rise all the way to its products, with no transition state.", "Some of these results are doubtful; see the notes after them."], "reaction_energy_with_the_by_product_in_the_gas_eV": {"r²SCAN+rVV10": 2.79, "rev-vdW-DF2": 2.52, "optB88-vdW": 2.93, "HSE06-D3(BJ)": 2.86, "ωB97M-V": 2.85, "spread": "0.41 eV (15%)"}, "vibrations": "calculated", "log10_rate_per_molecule_per_second": {"r²SCAN+rVV10": [-5.2, 0.6, 4.3], "rev-vdW-DF2": [-2.5, 2.7, 6.0], "optB88-vdW": [-6.5, -0.4, 3.5], "HSE06-D3(BJ)": [-5.9, 0.1, 3.9], "ωB97M-V": [-5.8, 0.2, 4.0], "spread": [4.0, 3.1, 2.5]}, "notes_on_the_results": {"doubts": ["No sound path was joined for this desorption, so a barrier above its products isn't ruled out.", "The layer is crowded, in that its weakest molecule gains 0.8 eV less than a lone one in r²SCAN+rVV10. Any one molecule's loss can relieve that, so a fast loss may only thin the layer."]}}, "loss_by_H₂": {"equation": "C₄H₁₀O₃P* + H₂ → BuPO₃H₂ + H*", "doubts": ["Some of these results are doubtful; see the notes after them."], "reaction_energy_with_the_by_product_in_the_gas_eV": {"r²SCAN+rVV10": 3.42, "rev-vdW-DF2": 3.17, "optB88-vdW": 3.52, "HSE06-D3(BJ)": 3.33, "ωB97M-V": 3.26, "spread": "0.35 eV (10%)"}, "vibrations": "calculated", "log10_rate_per_molecule_per_second": {"r²SCAN+rVV10": [-21.8, -14.5, -9.8], "rev-vdW-DF2": [-19.5, -12.6, -8.4], "optB88-vdW": [-22.8, -15.2, -10.4], "HSE06-D3(BJ)": [-21.0, -13.8, -9.3], "ωB97M-V": [-20.3, -13.3, -8.9], "spread": [3.3, 2.6, 2.0]}, "notes_on_the_results": {"doubts": ["Its energy rises all the way to its products, with no transition state.", "Another proposed path, which might be lower, came to nothing in DFT.", "The layer is crowded, in that its weakest molecule gains 0.8 eV less than a lone one in r²SCAN+rVV10. Any one molecule's loss can relieve that, so a fast loss may only thin the layer."]}}}}, "precursor_on_a_full_layer": {"Mo(110)": {"note": "These take the layer as given, though r²SCAN+rVV10 doesn't show it to stay at 400 or 550 °C.", "cell": "1.54 nm², with 250 atoms in the slab and its layer, 2×2 k-points and a cutoff of 540 eV", "doubts": ["Some of these results are doubtful; see the notes after them."], "whole_molecule": {"held_by": "the charge that it has traded with the surface, with no bond or hydrogen bond, going by distances", "shortest_distances_Å": {"its Mo to an inhibitor's H": 2.77}, "height_of_its_Mo_above_the_undisturbed_layer's_highest_heavy_atom_Å": 2.9, "bader_charge_of_the_bound_molecule_e": -0.68, "binding_energy_eV": {"r²SCAN+rVV10": -1.65, "rev-vdW-DF2": -1.32, "optB88-vdW": -1.53, "spread": "0.33 eV (20%)"}, "vibrations": "estimated", "desorption": {"log10_prefactor_per_second_at_400_C": 16.8, "log10_rate_constant_per_second": {"r²SCAN+rVV10": [2.3, 7.6], "rev-vdW-DF2": [5.5, 8.1, 9.6], "optB88-vdW": [3.5, 6.5, 8.4]}}}, "notes_on_the_results": {"doubts": ["The bound precursor is partly or wholly an ion, with no bond to the face or the layer. Such ions repel, so this binding holds only for about one to a cell, and doesn't show that they would fill the sites. No hybrid checked that transfer of charge, which semilocal functionals tend to overstate."]}}, "TiO₂": {"note": "These take the layer as given, though r²SCAN+rVV10 doesn't show it to stay at 400 or 550 °C.", "whole_molecule": {"held_by": "hydrogen bonding of its Cl to an inhibitor's H", "shortest_distances_Å": {"its Cl to an inhibitor's H": 2.58}, "height_of_its_Mo_above_the_undisturbed_layer's_highest_heavy_atom_Å": -0.5, "bader_charge_of_the_bound_molecule_e": 0.0, "binding_energy_eV": {"r²SCAN+rVV10": -0.74, "rev-vdW-DF2": -0.69, "optB88-vdW": -0.96, "HSE06-D3(BJ)": -0.91, "spread": "0.27 eV (36%)"}, "vibrations": "estimated", "desorption": {"log10_prefactor_per_second_at_400_C": 16.5, "log10_rate_constant_per_second": {"r²SCAN+rVV10": [10.8, 12.1, 12.9], "rev-vdW-DF2": [11.3, 12.5, 13.2], "optB88-vdW": [8.6, 10.4, 11.5], "HSE06-D3(BJ)": [9.2, 10.9, 11.9], "spread": [2.7, 2.1, 1.7]}}}, "other_reactions": [{"equation": "MoCl₅ → MoCl₄* + Cl*", "doubts": ["Some of these results are doubtful; see the notes after them."], "r²SCAN+rVV10": {"reaction_energy_eV": -0.96}, "notes_on_the_results": {"doubts": ["At 400 °C its product mostly falls back.", "Its saddle wasn't followed down to the reactants and the products.", "Its product has a MoOCl₄ with no bond to the face or the layer. Whether that would stay wasn't calculated.", "The search drew one of the face's own O atoms 3.0 Å up in the products, and the energies include that. No barrier to that was calculated.", "Other bonds changed too, or an inhibitor was pushed up, and the energies include that."]}}]}}, "precursor_on_a_layer_with_one_molecule_missing": {"Mo(110)": {"note": "These take the layer as given, though r²SCAN+rVV10 doesn't show it to stay at 400 or 550 °C.", "cell": "1.54 nm², with 232 atoms in the slab and its layer, 2×2 k-points and a cutoff of 540 eV", "doubts": ["Some of these results are doubtful; see the notes after them."], "whole_molecule": {"held_by": "the charge that it has traded with the surface, with no bond or hydrogen bond, going by distances", "shortest_distances_Å": {"its Cl to an inhibitor's H": 2.63}, "height_of_its_Mo_above_the_undisturbed_layer's_highest_heavy_atom_Å": 1.6, "bader_charge_of_the_bound_molecule_e": -0.83, "binding_energy_eV": {"r²SCAN+rVV10": -2.31, "rev-vdW-DF2": -1.84, "optB88-vdW": -2.13, "spread": "0.47 eV (20%)"}, "vibrations": "estimated", "desorption": {"log10_prefactor_per_second_at_400_C": 16.8, "log10_rate_constant_per_second": {"r²SCAN+rVV10": [-4.1, 0.6, 3.6], "rev-vdW-DF2": [0.5, 4.2, 6.5], "optB88-vdW": [-2.3, 2.0, 4.7], "spread": [4.6, 3.6, 2.9]}}}, "fastest_reaction_by_r²SCAN+rVV10_at_400_C": {"equation": "MoCl₅ → MoCl₄* + Cl*", "doubts": ["Some of these results are doubtful; see the notes after them."], "sort": "scission of its Mo–Cl bond", "lengths_at_its_top_Å": {"Mo–Cl, parting": 4.19}, "reaction_energy_eV": {"r²SCAN+rVV10": -2.17, "rev-vdW-DF2": -1.47, "optB88-vdW": -1.76, "spread": "0.70 eV (32%)"}, "vibrations": "from the clean face and estimated", "log10_prefactor_per_second_at_400_C": 12.0, "notes_on_the_results": {"doubts": ["By r²SCAN+rVV10 at 400 °C its product mostly falls back, so its rate rests on the assumed further step, and would be higher if that is quicker, as when its parts move apart on the metal or one of them desorbs.", "Its saddle wasn't followed down to the reactants and the products.", "Its product has a MoCl₄ with no bond to the face or the layer. Whether that would stay wasn't calculated.", "The search met a form of the layer that lies 0.32 eV below the one that it was given, and its energies count from that.", "The search moved inhibitors by up to 2.1 Å across the face, and the energies include that. No barrier to those moves was calculated, so the layer may block more than this shows."]}}, "note_on_the_rates": "They take the molecule to wait as the bound ion, whose coverage isn't known. An empty site's rate, which is an upper limit, has a log10 of 1.2 at 400 °C in r²SCAN+rVV10.", "notes_on_the_results": {"doubts": ["The bound precursor is partly or wholly an ion, with no bond to the face or the layer. Such ions repel, so this binding holds only for about one to a cell, and doesn't show that they would fill the sites. No hybrid checked that transfer of charge, which semilocal functionals tend to overstate.", "The search met a form of the layer that lies 0.32 eV below the one that it was given, and its energies count from that."]}}, "TiO₂": {"note": "These take the layer as given, though r²SCAN+rVV10 doesn't show it to stay at 400 or 550 °C.", "doubts": ["Some of these results are doubtful; see the notes after them."], "whole_molecule": {"held_by": "bonding of its Mo to an inhibitor's O and hydrogen bonding of its Cl to an inhibitor's H", "shortest_distances_Å": {"its Cl to an inhibitor's H": 2.17, "its Mo to an inhibitor's O": 2.03}, "height_of_its_Mo_above_the_undisturbed_layer's_highest_heavy_atom_Å": 1.5, "bader_charge_of_the_bound_molecule_e": -0.16, "binding_energy_eV": {"r²SCAN+rVV10": -1.22, "rev-vdW-DF2": -1.08, "optB88-vdW": -1.29, "HSE06-D3(BJ)": -1.31, "spread": "0.23 eV (19%)"}, "vibrations": "estimated", "desorption": {"log10_prefactor_per_second_at_400_C": 18.6, "log10_rate_constant_per_second": {"r²SCAN+rVV10": [7.7, 10.1, 11.6], "rev-vdW-DF2": [9.0, 11.1, 12.5], "optB88-vdW": [7.0, 9.6, 11.2], "HSE06-D3(BJ)": [6.8, 9.4, 11.1], "spread": [2.2, 1.7, 1.4]}}}, "notes_on_the_results": {"doubts": ["The search met a form of the layer that lies 0.29 eV below the one that it was given, and its energies count from that.", "D3's coefficients for Mo switch near these structures, by a step of about 0.11 eV for each such atom, so HSE06-D3(BJ)'s values are less sure."]}}}, "comparison": {"about": "These are calculated steps on ideal slabs, and no forecast of whether or where a film grows, even where the methods agree. A rule that we built on such steps called 22 of 50 published cases of selective deposition rightly (44%), where always saying “no selectivity” gets 25. What follows comes from the same states as the rates above. The precursor's uptake is how often an empty site gains it for at least a second. Where the bound molecule stays that long, every collision is assumed to count, less any that a calculated saddle before that state turns back. Otherwise it's the collisions times the chance of its likeliest reaction that leaves its central atom there. It has a range where a product can fall back or carry that atom off, or where the whole molecule, if it ignored its neighbours, would fill most sites but leaves within a second, as the further step that uses that state up takes a second or no time. Where r²SCAN+rVV10 has a by-product leave within that second, its calculated exit is the further step, and gives no range. By our own criterion the inhibitor stays where a lone molecule takes the layer's form within 100 s at 100 Pa, and then can't return to the gas within a second. A form that loses an H to a metal, or an acidic one to a bare metallic nitride's N or a metal's adsorbed O (whose hop to the metal is assumed), stays instead unless it's over 0.2 eV uphill in free energy, with that H adsorbed or gone as H₂ at 0.1 Pa, and always where we lack the H's energy. The layer is then taken to be complete, unless heat removes one of its molecules, or takes one over the top of a scission on a metal (other than a β hydrogen's), within a second, which may only thin it, and the precursor then has no rate. Nor has it where a form that wouldn't last crosses such a top, or loses one of two fragments other than H, sooner than it returns to the gas. Otherwise, where no form stays the surface is taken to be clean, though a few molecules may still break there, and where only another form does, whose layer wasn't calculated, the precursor has no rate. A layer is full by our own cut-off on what a further molecule gains, and a missing molecule's site is as it was before the inhibitor came. Further bonds, cross-links and reactions of a molecule's leftover ligands are left out, and only a few sorts of loss were searched. A form that has given off a by-product is assumed not to return, though on a hydroxylated oxide it might, by taking a neighbouring OH's proton.", "the_inhibitor's_fate": {"Mo(110)": {"note": "These leave out a possible way of decomposing, which wasn't searched.", "r²SCAN+rVV10": ["stays", "thins or decomposes", "thins or decomposes"], "rev-vdW-DF2": ["stays but may not fill its layer", "thins or decomposes", "thins or decomposes"], "optB88-vdW": ["stays", "thins or decomposes", "thins or decomposes"]}, "TiO₂": {"r²SCAN+rVV10": ["stays", "thins or decomposes", "thins or decomposes"], "rev-vdW-DF2": ["stays", "thins or decomposes", "thins or decomposes"], "optB88-vdW": ["stays", "stays", "thins or decomposes"], "HSE06-D3(BJ)": ["stays", "thins or decomposes", "thins or decomposes"], "ωB97M-V": ["stays", "thins or decomposes", "thins or decomposes"]}}, "log10_of_the_precursor's_uptake_on_Mo(110)_over_that_on_TiO₂": {"without the inhibitor": {"r²SCAN+rVV10": [0.0, 0.4], "rev-vdW-DF2": [0.3, "0.0 to 1.2", "0.1 to 1.9"], "optB88-vdW": [0.0, 0.2, 0.8]}}, "at_400_C": {"the inhibitor": "By r²SCAN+rVV10, on Mo(110) the inhibitor thins or decomposes, and on TiO₂ it thins or decomposes. On Mo(110) heat breaks up a better-held molecule of the layer in very roughly 10^-2 s (2 PC₄H₁₀O₃* → PC₄H₁₀O₂* + PC₄H₉O₃* + HO*, +0.2 eV), though its fragments may rejoin. What that leaves can differ from the calculated gap. On TiO₂ heat removes a better-held molecule of the layer in very roughly 10^-1 s (BuPO₃H₂* → BuPO₃H₂, +2.8 eV), which may only thin it, as it's crowded. What that leaves can differ from the calculated gap. By optB88-vdW, on TiO₂ it stays.", "without the inhibitor": "By r²SCAN+rVV10, on Mo(110) the precursor binds by 6.8 eV and stays, and is assumed to be taken up at every collision, which is an upper limit, as any barrier on its way in is left out. On TiO₂ the precursor is taken up by reacting (O–H* + MoCl₅ → O–MoCl₄* + HCl), at about 10^4 s⁻¹. Its calculated uptake is within tenfold on the two by r²SCAN+rVV10 and optB88-vdW, but left undecided between the two by rev-vdW-DF2. It's over 1 s⁻¹ on both by all 3 methods."}}, "run_times": {"about": "Measured hours of all the calculations that this pair draws on, most of which other records share. A card is a GPU.", "programs": ["dft", "dft", "PET-MAD-S 1.6.0", "dft-python", "simple-dftd3 1.7"], "r²SCAN+rVV10": {"core_hours": 2990.28, "card_hours": 0.62}, "rev-vdW-DF2": {"core_hours": 254.45}, "optB88-vdW": {"core_hours": 291.52}, "HSE06-D3(BJ)": {"core_hours": 51.04, "card_hours": 0.24}, "ωB97M-V": {"core_hours": 9.26, "card_hours": 0.38}, "searches, and other runs": {"core_hours": 1270.83, "card_hours": 0.35}}}